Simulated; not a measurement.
{"formula": "CaMn3P2", "space_group": "C2/m", "property": "altermagnetism and spin splitting", "method": {"name": "r²SCAN", "program": "dft", "known_error": "Its classing of a given order agreed with a second analysis for all 137 antiferromagnets in our tests, so it is as sure as the calculated order and structure."}, "notes": ["These values belong to the calculated collinear order, which may well not be the real one, and another order would have others.", "The remaining notes are on the crystal's structure and ground state.", "r²SCAN can give a metal moments that are too large, or that the real one lacks, and can choose the wrong order.", "r²SCAN's large moments on Mn made several metals' volumes over 5% too large in our tests."], "caution": "The crystal's structure or ground state is in some doubt; see the notes after the results.", "values": {"is_altermagnet": false, "largest_spin_moment_within_a_sphere_μB": 3.58}, "structure": {"cell": {"a": 15.396, "b": 3.767, "c": 8.556, "beta": 121.61}, "sites": [["Ca", "4i", 0.1317, 0, 0.0979], ["Mn", "4i", 0.0351, 0, 0.3872], ["Mn", "4i", 0.3212, 0, 0.5489], ["Mn", "4i", 0.3982, 0, 0.3336], ["P", "4i", 0.2067, 0, 0.6631], ["P", "4i", 0.4961, 0, 0.8]], "relaxed_in": "r²SCAN", "starting_structure": "a calculated one from the Alexandria database"}, "ground_state": {"method": "r²SCAN", "program": "dft", "energy_above_hull_meV_per_atom": 134, "magnetic_order": "antiferromagnetic"}, "notes_on_the_results": {"notes": ["In the calculated order, spins are opposed in all of the Mn1–Mn1 pairs at 2.66 Å and in all of the Mn2–Mn3 pairs at 2.66 Å. An element's sites are numbered as they come in the structure. The real crystal's pattern can be another.", "It isn't an altermagnet, since a translation takes one spin's atoms to the other's, which makes the two spins' bands the same at every k-point. None of the orders that were searched is one.", "The remaining notes are on the crystal's structure and ground state.", "The crystal's relaxation moved far from the starting structure."]}}